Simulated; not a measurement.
{"formula": "MnNbVO6", "space_group": "Pca2_1", "property": "relaxed structure and formation energy", "method": {"name": "r²SCAN+U (U = 1.7 eV on Mn and 1 eV on V)", "program": "dft", "known_error": "On oxides and halides with a U in our tests, it missed measured formation enthalpies by 0.03 eV per atom and volumes by 1% on average. Its competing phases and elements may have used any of our builds. Put on one zero, their energies agreed within 0.13 meV per atom in nine of ten, but about one magnetic run in fifty ended in another state."}, "notes": ["A learned potential took the relaxation's first steps, and DFT finished it. No distortion of lower symmetry was looked for, except any that an order of spins or orbitals brings, so the crystal may be unstable against one.", "The hull is built from a list of measured and predicted phases of these elements, in the same method. Most of those were relaxed by a learned potential and then loosely by DFT, which in a few left the potential's cell as it was.", "The energies of the metals with a U, and of O₂, F₂ and Cl₂, each have a shift that is fitted to measured formation enthalpies.", "A label such as O1 counts that element's sites, in the structure's order.", "The formation energy is relative to Mn's fitted energy, bcc Nb, V's fitted energy and O₂'s fitted energy.", "Our list of phases has no other structure of this formula, so none was compared.", "In our tests on oxides of divalent Mn or Ni, the gap in r²SCAN with a U was mostly too narrow, by up to 1.8 eV.", "r²SCAN+U can choose the wrong magnetic order, or give one to a crystal that really has none."], "caution": "Some of these results are doubtful; see the notes after them.", "values": {"formation_energy_eV_per_atom": -2.587, "energy_above_hull_meV_per_atom": 11, "band_gap_eV": 1.3, "gap_is_direct": false, "least_direct_gap_eV": 1.44, "density_g_per_cm3": 4.93, "volume_Å3_per_atom": 11.04, "magnetic_order": "ferromagnetic", "kind_of_order_is_decided_in_this_method": false, "net_moment_μB_per_formula_unit": 5.0, "dimensions_of_bonding": 3, "is_polar": true, "nearest_neighbours_Å": {"V–O": 1.68, "Nb–O": 1.81, "Mn–O": 2.1}, "neighbours": {"Mn": "6 O at 2.10 to 2.22 Å [MnO₆ octahedron, angles 78 to 108°]", "Nb": "6 O at 1.81 to 2.32 Å [NbO₆ octahedron, uneven bonds, angles 75 to 108°]", "V": "6 O (3 at 1.68 to 1.76 and 3 at 2.06 to 2.26 Å) [VO₆ octahedron, uneven bonds, angles 74 to 104°]", "O1": "3 V (1 at 1.75, 1 at 2.06 and 1 at 2.26 Å)", "O2": "1 V at 1.68 Å and 2 Mn at 2.11 and 2.21 Å", "O3": "3 Nb (1 at 1.95, 1 at 2.05 and 1 at 2.32 Å, the nearest two 132° apart)", "O4": "1 Nb at 1.81 Å and 2 Mn at 2.13 and 2.22 Å", "O5": "2 Nb at 1.91 and 2.08 Å and 1 Mn at 2.14 Å", "O6": "2 V at 1.76 and 2.07 Å and 1 Mn at 2.10 Å"}, "shortest_distances_of_other_pairs_Å": {"V–V": 3.21, "Mn–Mn": 3.25, "Nb–Nb": 3.29, "Mn–V": 3.37, "Mn–Nb": 3.51}, "lowest_mixture_of_other_formulas": [{"formula": "Mn2V2O7", "space_group": "C2/m", "share_of_atoms": 0.407, "formation_energy_eV_per_atom": -2.33}, {"formula": "MnNb2O6", "space_group": "Pbcn", "share_of_atoms": 0.333, "formation_energy_eV_per_atom": -2.861, "structure_is_from": "the Materials Project"}, {"formula": "NbVO5", "space_group": "Pnma", "share_of_atoms": 0.259, "formation_energy_eV_per_atom": -2.678, "structure_is_from": "the Materials Project"}], "energy_above_that_mixture_meV_per_atom": 11}, "structure": {"cell": {"a": 5.678, "b": 14.094, "c": 4.964}, "sites": [["Mn", "4a", 0.0657, 0.2371, 0], ["Nb", "4a", 0.0604, 0.592, 0.0067], ["V", "4a", 0.0702, 0.9177, 0.9932], ["O", "4a", 0.1075, 0.9958, 0.6443], ["O", "4a", 0.1234, 0.1581, 0.355], ["O", "4a", 0.1282, 0.5057, 0.3312], ["O", "4a", 0.1393, 0.3242, 0.6607], ["O", "4a", 0.1497, 0.6569, 0.6841], ["O", "4a", 0.1559, 0.855, 0.2842]], "relaxed_in": "r²SCAN+U (U = 1.7 eV on Mn and 1 eV on V)", "before_relaxation": {"source": "a calculated one from the Open Quantum Materials Database", "space_group": "Pca2_1", "cell": {"a": 5.695, "b": 14.119, "c": 4.975}, "sites": [["Mn", "4a", 0.0691, 0.2357, 0], ["Nb", "4a", 0.0577, 0.5927, 0.0001], ["V", "4a", 0.0771, 0.9189, 0.9905], ["O", "4a", 0.1121, 0.9956, 0.649], ["O", "4a", 0.1234, 0.1579, 0.3566], ["O", "4a", 0.1321, 0.5056, 0.3241], ["O", "4a", 0.143, 0.323, 0.6613], ["O", "4a", 0.149, 0.6585, 0.676], ["O", "4a", 0.1565, 0.8545, 0.2899]]}}, "notes_on_the_results": {"notes": ["Another state ties with parallel spins, which are shown by convention.", "Through its 6 O, Mn shares edges with 2 Mn, and corners with 4 Nb and 4 V. Through its 6 O, Nb shares edges with 2 Nb, and corners with 4 Mn and 4 Nb (Nb–O–Nb 128 to 132°). Through its 6 O, V shares edges with 2 V, and corners with 4 Mn and 4 V (V–O–V 131 to 132°).", "The magnetic order is undecided, since the lowest states are too close to rank with confidence.", "Occupations of the d shells' natural orbitals, out of 1 for each spin, with U = 1.7 eV on Mn and 1 eV on V: Mn, majority 0.99 × 3, 0.96, 0.95 and minority 0.10, 0.09, 0.03 × 3; V, majority 0.38, 0.37, 0.36, 0.31, 0.30 and minority 0.35, 0.34, 0.28, 0.24, 0.23.", "The band gap is indirect, from a point near k = (0.13, 0, 0.33) to a point near k = (0.28, 0.5, 0). Both edges of the gap belong to the majority spin. The least direct gap within one spin lies at a point near k = (0.22, 0, 0.18). Here k is in the reciprocal axes of the conventional cell."]}, "run_times": {"relaxation_and_ground_state": ["The learned potential PET-OMat, first guess at the structure, which DFT may not use (36 atoms): 11 s on 4 vCPUs (AMD EPYC).", "r²SCAN+U single point, 3 runs (36 atoms, 24 k-points, spin-polarised): from 33 s (light settings) to 45 s on 4 vCPUs (AMD EPYC), summing to 2.0 min.", "r²SCAN+U single point, 20 runs (spin-polarised): from 14 s (36 atoms, 24 k-points, light settings) to 2.4 min (144 atoms, 12 k-points, light settings) on 16 vCPUs (AMD EPYC), summing to 13 min.", "r²SCAN+U relaxation, 3 runs (36 atoms, 24 k-points, spin-polarised): from 40 s (5 steps) to 42 s (7 steps) on 16 vCPUs (AMD EPYC), summing to 2.0 min.", "r²SCAN+U single point with band energies, 3 runs (36 atoms, 100 k-points, spin-polarised): from 39 s (bands at 7 k-points) to 84 s (bands at 48 k-points) on 16 vCPUs (AMD EPYC), summing to 2.8 min.", "Together these used 4.8 vCPU-hours."]}}